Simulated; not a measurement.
{"defect": "a vacancy of O", "passivant": "F", "place": "0.3 Å into the Si₀.₇₅Ge₀.₂₅ from interface 1, strained Si₀.₇₅Ge₀.₂₅(001) under SiO₂", "stack": "SiO₂ on strained Si₀.₇₅Ge₀.₂₅(001)", "series": ["the passivants of one O vacancy (at O208, a vacancy of O) in a stack of SiO₂ on strained Si₀.₇₅Ge₀.₂₅(001), by the passivant", "F at the O vacancy of amorphous SiO₂ in a stack of SiO₂ on strained Si₀.₇₅Ge₀.₂₅(001), by its depth at interface 1, strained Si₀.₇₅Ge₀.₂₅(001) under SiO₂", "F, at the vacancy that O208 leaves in a stack of SiO₂ on Si(001) (model 3), and in stacks of the same bonding, by the channel's share of Ge"], "model": "The clean cell has 208 atoms and is 10.9 × 10.9 Å in the plane. It repeats 18 Å of Si₀.₇₅Ge₀.₂₅ and 12 Å of amorphous SiO₂, with no vacuum. In the plane the Si₀.₇₅Ge₀.₂₅ has r²SCAN's lattice constant of Si (a = 5.444 Å). The alloy is ordered, but its atoms that bond to the film's anions are all Si, and so are those that bear H. Its band edges are those of a 16-atom cell of another order, which in r²SCAN lay within 0.06 eV (about 10% of the gap) of the mean of six random 64-atom ones. The film is one small, fully bonded network of about 2.2 g/cm³, which stands in for the glass. The channel's atoms with one, two and three bonds to O number 2, 5 and 2 at interface 1, and 2, 5 and 0 at interface 2. The cell has the bonds of a model of SiO₂ on Si(001). That is one of 48 networks that were annealed by switching bonds under a model of springs, with six H atoms on chosen sorts of site. The learned potential PET-MAD relaxed the lowest, and r²SCAN chose among eight for a low energy, a clean gap, a small field in the channel and a usual density. The cell was aged until 47 anneals and pushes with PET-MAD proposed nothing that r²SCAN put 0.01 eV lower. r²SCAN then relaxed its atoms and its period. A real interface has many local structures, and this is only one. The disorder of so small a cell leaves a built-in field of about 0.5 V/nm in the film, in HSE06, which shifts its levels with depth. The alloy's order has two planes of pure Si and two of half Ge in turn, which a trend with depth will follow. The three planes beside interface 2 have no Ge.", "method": "Plane-wave PAW DFT in our DFT code, with waves that fade out about a cutoff of 510 eV and end at 561, the one k-point (¼, ¼, ¼) and 0.01 eV of Gaussian smearing. The meta-GGA r²SCAN and the screened hybrid HSE06 each relaxed all the atoms, at a fixed lattice. The learned potential PET-MAD, which knows no charge, relaxed 46 starts of the bare defect and 48 with the passivant, and proposed their forms. Rough neutral single points, and then the relaxed states' orbitals, suggested which charges could be stable with the Fermi level between about -1.6 and 2.5 eV on HSE06's scale below. No charge past ±4 was tried, nor past ±2 in a cell that differs from the clean one only by an O atom or an added H. r²SCAN relaxed the likeliest forms, and any that were built by rule, with the charge +2, +1 or 0 when bare and +1, 0 or −1 with the passivant. In each charge that the bare defect or the passivated one held, it also relaxed any new form among the lowest two that another learned potential found from those forms and 32 or more distortions. For the bare and the passivated defect that search had two rounds, whose starts and forms are counted together, repeats included. The second had more and other distortions, and handed up to twice as many forms to r²SCAN. HSE06 relaxed the lowest of them, and further starts. Each charge's lowest state was then solved again with a free spin and a search for lower electronic states. A charge counts only if it stays at the defect, and its periodic images are removed by this study's own solution of Komsa and Pasquarello's model for layered dielectrics. The single points are only of the charges that HSE06 holds. So small a cell can't show a shallow level. A layer's band edges are calculated apart, in the same functional on a k-mesh, and lined up by the potential at its inner atoms. They are the bulk material's, and lack a thin layer's confinement, though a monolayer's are those of the lone sheet. A crystal's have r²SCAN's shift from spin–orbit coupling, which nothing else has, and a glass's lie in the tails of its bands. No energy has vibrations or temperature.", "known_errors": "Against 10 measured activation energies of H₂'s reaction with dangling bonds and of the H's loss, with zero-point terms, HSE06 was 0.35 eV off on average (16% of their size). That missed our marks, but beat predicting no change between like cases. The others' mean misses were: HISS 0.36 eV (17%), r²SCAN 0.39 eV (18%). At the Si and Ge of a channel, its barriers counted from H₂ in the gas were on average 0.33 eV too low (21%), and its energies to free an H atom 0.48 eV too high (18%). Some of the measured barriers count from H₂ dissolved in the oxide, which could move that first error by 0.1 eV (6%) either way. Those are all in Si, SiGe, SiC or SiO₂, and no other material's, passivant's or step's energy was checked. r²SCAN's anharmonic X–H stretches were on average 2.6% from 12 measured ones, some of them on free surfaces. That failed our check, as it did no better between like cases than predicting no change. Against 10 measured levels of dangling bonds at Si and SiC under SiO₂, HSE06 was 0.58 eV off on average (28% of the gap). That failed our check, as it did no better between like cases than predicting no change. On Si its +1/0 levels were on average 0.31 eV too low (28%), and its 0/−1 levels 0.13 eV too high (12%). On SiC those of a C adatom over a second-layer C, which may not be the measured centre, were 2.01 eV too high (62%). Against 46 measured levels of main-group defects in bulk crystals, placed in the middle of such stacks' channels, HSE06 gave a value for 43, and was 0.13 eV off on average (7% of the gap). That missed our marks, but beat predicting no change between like cases. Against 24 measured levels of transition metals placed likewise, HSE06 was 0.18 eV off on average (13% of the gap). That passed our check. Against 9 measured levels in insulators, which are less surely assigned, HSE06 gave a value for 7, and was 0.54 eV off on average (8% of the insulator's calculated gap), mostly too low. That missed our marks, but beat predicting no change between like cases. Against 36 measured valence offsets at insulators, HSE06 was 0.73 eV off on average (36% of their size), mostly too low. That missed our marks, but beat predicting no change between like cases. HSE06's isotropic hyperfine couplings were a median of 22% from 9 measured ones. That missed our marks, but beat predicting no change between like cases. A 4×4 k-mesh moved r²SCAN's formation energies of seven defects by up to 0.03 eV (about 1%) in a stack on Si that is 12 Å wide, and a Si vacancy's by 0.18 eV (about 5%) in one of 11 Å. The search for forms had one round unless the method says two, and it can miss a lower one, above all in a glass. After one round, a harder search put some charge over 0.1 eV lower in r²SCAN in 18 of 70 random defects, by 0.55 eV on average (19% of those formation energies) and up to 1.3. After two, a third round did so in 8 of 50 others, by 0.47 eV on average (23% of those formation energies) and up to 1.0. A state with fewer than two unpaired electrons had our DFT code's light search for lower electronic states, and its standard one lowered none of 180 such states. In 139 defects, VASP's r²SCAN levels on the same structures differed by 0.02 eV on average (0.8% of the first layer's HSE06 gap). In 73 cases drawn at random, a wider search from another seed found a passivated form over 0.1 eV lower in r²SCAN for 21, by up to 3.44 eV (74% of its binding energy). In 69 cases, VASP's r²SCAN binding energy on the same structures differed by 0.03 eV on average (0.5%).", "notes": ["The lone interstitial: In HSE06's charge +1 it brings the new bonds Si55–F209 and Si64–F209. In HSE06's charge −1 it brings the new bond Si40–F209.", "Bare: Other charges were tried only in r²SCAN, which gave none that HSE06 took up. This cell can't show a shallow level.", "With the passivant: The defect may have further levels in its own layer's wider gap, since a charge whose orbital lies in the bands of Si₀.₇₅Ge₀.₂₅ can't be kept on it here."], "conventions": "Edges, levels and orbitals count from each functional's own valence edge of Si₀.₇₅Ge₀.₂₅, where that layer comes nearest to the bare defect, though a lone interstitial inside that layer counts from the edge at its own place. A built-in field makes that edge vary with depth, which moves any energy that changes the charge. A binding energy is what it takes to remove the passivant, and a reaction energy is negative where passivation gives energy off. An energy at an edge or at mid-gap has the Fermi level there in Si₀.₇₅Ge₀.₂₅, and each defect in its lowest held charge. Atoms keep their numbers in the clean stack, added ones follow those, and z runs across the layers. Each near atom is at its periodic image nearest the defect, so a bond may cross the cell's edge. An IAO charge is an atom's charge in our DFT code's intrinsic atomic orbitals.", "band_edges_eV": {"HSE06": {"Si₀.₇₅Ge₀.₂₅": {"valence": 0.0, "conduction": 0.91}, "amorphous SiO₂": {"valence": -3.75, "conduction": 3.72}}, "HISS": {"Si₀.₇₅Ge₀.₂₅": {"valence": 0.0, "conduction": 1.17}, "amorphous SiO₂": {"valence": -4.27, "conduction": 4.27}}, "TASK": {"Si₀.₇₅Ge₀.₂₅": {"valence": 0.0, "conduction": 0.84}, "amorphous SiO₂": {"valence": -3.57, "conduction": 4.93}}, "r²SCAN": {"Si₀.₇₅Ge₀.₂₅": {"valence": 0.0, "conduction": 0.57}, "amorphous SiO₂": {"valence": -3.15, "conduction": 3.21}}, "G₀W₀ from HSE06, in the bulk crystal, on HSE06's scale, with no like correction to the defect's levels": {"known_error": "G₀W₀'s edges aren't shown to be better than the hybrids'. It has no vertex terms or vibrations, its gap of Si is 1.41 eV, or 26% over the 1.12 measured at room temperature, and a start from r²SCAN made seven crystals' gaps 6 to 15% narrower.", "Si₀.₇₅Ge₀.₂₅": {"valence": -0.55, "conduction": 0.63}}}, "binding_energy_eV": {"against a free F atom": {"with both in charge 0": {"HSE06": 4.13, "HISS": 4.32, "r²SCAN": 4.41}, "at the valence edge": {"HSE06": 4.88, "HISS": 5.27, "r²SCAN": 4.86}, "at mid-gap": {"HSE06": 4.42, "HISS": 4.68, "r²SCAN": 4.58}, "at the conduction edge": {"HSE06": 4.44, "HISS": 4.49, "r²SCAN": 4.62}}, "against interstitial F, as found at one place 8.4 Å into the Si₀.₇₅Ge₀.₂₅": {"at the valence edge, where HSE06 gives that the charge +1": {"HSE06": 1.86, "r²SCAN": 1.83}, "at mid-gap, where HSE06 gives that the charge +1": {"HSE06": 1.86, "r²SCAN": 1.83}, "at the conduction edge, where HSE06 gives that the charge −1": {"HSE06": 1.64, "r²SCAN": 1.7}}}, "reaction_energy_at_mid-gap_eV": {"exchanging atoms with F₂ molecules": {"HSE06": -3.65, "HISS": -4.03, "r²SCAN": -3.72}, "from HF, giving off 1/2 H₂": {"HSE06": -0.74, "HISS": -0.99, "r²SCAN": -0.91}}, "effect on the gap of Si₀.₇₅Ge₀.₂₅": {"bare, it is neutral across the gap; with the passivant, it has a deep level in the gap": ["HSE06", "HISS", "TASK", "r²SCAN"]}, "lowest_held_charges_as_the_Fermi_level_rises_through_that_gap": {"bare": {"HSE06": ["0"], "HISS": ["0"], "TASK": ["0"], "r²SCAN": ["0"]}, "passivated": {"HSE06": ["+1", "−1"], "HISS": ["+1", "0", "−1"], "TASK": ["+1", "−1"], "r²SCAN": ["+1", "−1"]}}, "charge_transition_levels_eV": {"bare": "No deep level was found.", "passivated": {"+1/0, which are never the lowest together in HSE06": {"HSE06": 0.75, "HISS": 0.95, "TASK": 0.44, "r²SCAN": 0.45}, "+1/−1": {"HSE06": 0.68, "HISS": 0.97, "TASK": 0.35, "r²SCAN": 0.41}, "0/−1, which are never the lowest together in HSE06": {"HSE06": 0.61, "HISS": 1.0, "TASK": 0.27, "r²SCAN": 0.36}}}, "agreement_of_the_functionals": {"spread_of_the_binding_energy_at_mid-gap": "0.26 eV, or 6% of HSE06's binding energy", "all_give_the_reaction_with_the_elements_one_sign": true}, "bare_at_mid-gap_in_HSE06": [{"charge": "0", "net_spin_moment_mu_B": 0, "atoms": [{"atom": "Si99", "bonds_angstrom": {"O190": 1.657, "Si92": 2.364, "Ge91": 2.4, "Si98": 2.597}, "bond_angles_degrees": [99.2, 102.8, 105.1, 107.9, 111.4, 128.0], "iao_charge": 0.58, "iao_charge_in_the_clean_stack": 1.11}, {"atom": "Si98", "bonds_angstrom": {"O203": 1.659, "Ge95": 2.323, "Si90": 2.325, "Si99": 2.597}, "bond_angles_degrees": [97.2, 101.6, 107.9, 109.1, 111.8, 129.1], "iao_charge": 0.58, "iao_charge_in_the_clean_stack": 1.08}], "distances_across_the_defect_angstrom": {"Si99–Si98": 2.6}, "new_bonds_angstrom": {"Si98–Si99": 2.6}, "largest_move_of_a_host_atom_angstrom": {"within 5 Å": 0.28, "beyond": 0.21}, "included_correction_for_periodic_images_eV": 0.0}], "passivated_in_HSE06": [{"charge": "+1", "net_spin_moment_mu_B": 0, "atoms": [{"atom": "F209", "bonds_angstrom": {"Si99": 1.788, "Si98": 1.86}, "bond_angles_degrees": [139.8], "iao_charge": -0.46}, {"atom": "Si99", "bonds_angstrom": {"O190": 1.609, "F209": 1.788, "Si92": 2.335, "Ge91": 2.358}, "bond_angles_degrees": [100.3, 102.6, 109.1, 112.0, 113.6, 117.5], "iao_charge": 1.04, "iao_charge_in_the_clean_stack": 1.11}, {"atom": "Si98", "bonds_angstrom": {"O203": 1.605, "F209": 1.86, "Ge95": 2.285, "Si90": 2.307}, "bond_angles_degrees": [97.5, 101.5, 107.1, 109.1, 114.4, 123.7], "iao_charge": 0.99, "iao_charge_in_the_clean_stack": 1.08}], "distances_across_the_defect_angstrom": {"Si99–Si98": 3.43}, "new_bonds_angstrom": {"Si98–F209": 1.86, "Si99–F209": 1.79}, "largest_move_of_a_host_atom_angstrom": {"within 5 Å": 0.23, "beyond": 0.04}, "included_correction_for_periodic_images_eV": 0.06, "near_atoms_angstrom": {"F209": [-0.36, 0.23, -0.42], "Si98": [0.98, -0.88, -1.09], "O203": [1.66, -1.41, 0.27], "Si99": [-1.67, 1.29, -1.01], "O190": [-2.26, 1.82, 0.39], "O108": [-1.07, -2.67, -0.59], "O200": [1.38, 2.18, 1.75], "Si90": [-0.39, -2.42, -2.12], "Ge95": [2.46, 0.45, -2.21], "Si92": [-0.51, 2.83, -2.34], "Si123": [2.96, -1.95, 1.09], "Si105": [1.98, 3.22, 0.62], "Ge91": [-3.2, 0.01, -2.26], "O157": [-0.12, -2.39, 3.24], "O166": [-1.76, -0.37, 3.64], "Ge103": [3.59, 1.85, -0.49], "Si84": [0.91, 1.53, -3.68], "O188": [2.43, -2.21, 2.57], "Si81": [-1.81, -1.3, -3.66]}}, {"charge": "0", "net_spin_moment_mu_B": 1, "atoms": [{"atom": "F209", "bonds_angstrom": {"Si98": 1.607}, "iao_charge": -0.53}, {"atom": "Si99", "bonds_angstrom": {"O190": 1.636, "Si92": 2.324, "Ge91": 2.343}, "bond_angles_degrees": [111.3, 114.0, 115.8], "iao_charge": 0.59, "iao_charge_in_the_clean_stack": 1.11}, {"atom": "Si98", "bonds_angstrom": {"F209": 1.607, "O203": 1.628, "Ge95": 2.293, "Si90": 2.312}, "bond_angles_degrees": [101.4, 102.8, 107.5, 111.4, 116.0, 116.0], "iao_charge": 1.09, "iao_charge_in_the_clean_stack": 1.08}], "distances_across_the_defect_angstrom": {"Si99–Si98": 3.5}, "new_bonds_angstrom": {"Si98–F209": 1.61}, "largest_move_of_a_host_atom_angstrom": {"within 5 Å": 0.89, "beyond": 0.16}, "hirshfeld_spins": {"Si99": 0.48, "Si92": 0.07}, "hyperfine_couplings_MHz": [{"atom": "Si99", "isotope": "Si-29", "isotropic": -401.2, "principal_values": [-525.6, -340.7, -337.3]}, {"atom": "F209", "isotope": "F-19", "isotropic": 256.6, "principal_values": [196.0, 198.1, 375.6]}, {"atom": "Si83", "isotope": "Si-29", "isotropic": -42.7, "principal_values": [-54.2, -37.5, -36.5]}, {"atom": "Si92", "isotope": "Si-29", "isotropic": -34.7, "principal_values": [-44.5, -31.4, -28.2]}], "localised_orbitals": [{"eV": -0.25, "spin": "up", "filling": 1.0, "share_on_the_near_atoms": 0.61, "largest_shares": {"Si99": 0.34, "Si92": 0.07, "Ge91": 0.06, "Si83": 0.05}}, {"eV": 1.25, "spin": "down", "filling": 0.0, "share_on_the_near_atoms": 0.5, "largest_shares": {"Si99": 0.24, "Si92": 0.05, "Ge91": 0.04, "Si83": 0.04}}], "included_correction_for_periodic_images_eV": 0.0}, {"charge": "−1", "net_spin_moment_mu_B": 0, "atoms": [{"atom": "F209", "bonds_angstrom": {"Si98": 1.629}, "iao_charge": -0.55}, {"atom": "Si99", "bonds_angstrom": {"O190": 1.676, "Si92": 2.358, "Ge91": 2.39}, "bond_angles_degrees": [101.0, 104.6, 109.5], "iao_charge": 0.45, "iao_charge_in_the_clean_stack": 1.11}, {"atom": "Si98", "bonds_angstrom": {"F209": 1.629, "O203": 1.725, "Si90": 2.327, "Ge95": 2.339}, "bond_angles_degrees": [87.0, 91.8, 96.9, 106.5, 121.0, 132.3], "iao_charge": 0.93, "iao_charge_in_the_clean_stack": 1.08}], "distances_across_the_defect_angstrom": {"Si99–Si98": 2.73}, "new_bonds_angstrom": {"Si98–F209": 1.63}, "largest_move_of_a_host_atom_angstrom": {"within 5 Å": 0.73, "beyond": 0.15}, "localised_orbitals": [{"eV": -0.09, "spin": "both", "filling": 1.0, "share_on_the_near_atoms": 0.64, "largest_shares": {"Si99": 0.24, "Si98": 0.1, "Si92": 0.06, "Ge95": 0.05}}], "included_correction_for_periodic_images_eV": 0.04}], "higher_forms_with_the_passivant": {"charge 0": {"r²SCAN": [{"eV_higher": 0.04, "net_spin_moment_mu_B": 1, "new_bonds_angstrom": {"Si99–F209": 1.61}}, {"eV_higher": 0.1, "net_spin_moment_mu_B": 1, "new_bonds_angstrom": {"Si98–F209": 1.61}}, {"eV_higher": 0.23, "net_spin_moment_mu_B": 1, "new_bonds_angstrom": {"Si99–F209": 1.61}}]}, "charge −1": {"HSE06": [{"eV_higher": 0.12, "net_spin_moment_mu_B": 0, "new_bonds_angstrom": {"Si98–Si99": 2.58, "Si99–F209": 1.66}}], "r²SCAN": [{"eV_higher": 0.12, "net_spin_moment_mu_B": 0, "new_bonds_angstrom": {"Si98–Si99": 2.58, "Si99–F209": 1.66}}, {"eV_higher": 0.29, "net_spin_moment_mu_B": 0, "new_bonds_angstrom": {"Si99–F209": 1.6}}, {"eV_higher": 0.34, "net_spin_moment_mu_B": 0, "new_bonds_angstrom": {"Si98–F209": 1.6}}]}}, "run_times": ["r²SCAN relaxation in our DFT code, 12 runs (207 to 208 atoms): 37 to 390 s each on 16 vCPUs (AMD EPYC, Intel Xeon).", "search of the defect's forms with the learned potential PET-MAD, 6 runs (207 to 209 atoms): 164 to 277 s each on 16 vCPUs (AMD EPYC, Intel Xeon).", "r²SCAN single point with a search for lower states in our DFT code, 2 runs (207 to 208 atoms): 97 to 102 s each on 16 vCPUs (AMD EPYC).", "r²SCAN rough single points on the proposed forms in our DFT code, 16 runs (207 to 209 atoms): 19 to 106 s each on 16 vCPUs (AMD EPYC, AMD EPYC 9755, Intel Xeon 6975P-C).", "relaxations with a learned potential, and not DFT, 12 runs (207 to 209 atoms): 6 to 13 s each on one shared H100.", "HSE06 relaxation in our DFT code (208 atoms): 221 s on 16 vCPUs (AMD EPYC).", "HSE06 single point with a search for lower states in our DFT code, 6 runs (208 to 209 atoms): 30 to 34 s each on one H100.", "HSE06 relaxation in our DFT code (207 atoms): 17 s on one H200.", "HSE06 single point with a search for lower states in our DFT code (207 atoms): 34 s on one H200.", "HISS single point with a search for lower states in our DFT code, 2 runs (207 to 208 atoms): 49 to 58 s each on one H200.", "TASK single point with a search for lower states in our DFT code, 2 runs (207 to 208 atoms): 91 to 122 s each on 16 vCPUs (AMD EPYC, Intel Xeon).", "r²SCAN relaxation in our DFT code, 46 runs (208 to 209 atoms): 10 to 22 s each on one H100.", "r²SCAN single point with a search for lower states in our DFT code, 5 runs (208 to 209 atoms): 10 to 12 s each on one H100.", "HSE06 relaxation in our DFT code, 10 runs (208 to 209 atoms): 13 to 32 s each on one H100.", "HISS single point with a search for lower states in our DFT code, 3 runs (208 atoms): 44 to 46 s each on one H100.", "TASK single point with a search for lower states in our DFT code, 3 runs (208 atoms): 11 to 13 s each on one H100."]}